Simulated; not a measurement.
{"formula": "Ag8SF6", "space_group": "R-3", "property": "refractive index and optical absorption", "method": {"name": "r²SCAN by independent particles, moved to HSE06's gap, without excitons, local fields, phonons or spin–orbit coupling", "program": "dft", "known_error": "In our tests on 54 crystals with direct gaps over 1.2 eV, it missed the refractive index measured below the gap by 3% on average, while Abbe numbers were about a quarter too high, and absorption near the edge was often only half the measured."}, "notes": ["The onsets share the error of HSE06's gap. In our tests on 80 compounds of Cu or Ag, HSE06 missed the measured gap by 0.35 eV on average, and was usually too narrow.", "The remaining notes are on the crystal's structure and ground state.", "r²SCAN puts Cu's and Ag's filled d levels too high, so such a compound's gap is typically 1 to 2 eV too narrow, and can close."], "caution": "Some of these results are doubtful; see the notes after them.", "structure": {"cell": {"a": 9.151, "c": 9.879}, "sites": [["Ag", "6c", 0, 0, 0.3502], ["Ag", "18f", 0.0204, 0.2249, 0.1441], ["S", "3a", 0, 0, 0], ["F", "18f", 0.0227, 0.2583, 0.6162]], "relaxed_in": "r²SCAN", "starting_structure": "a calculated one from the Alexandria database"}, "values": {"refractive_index_at_long_wavelengths": 2.32, "electronic_permittivity": 5.39, "refractive_index_at_589_nm": 2.49, "refractive_index_at_589_nm_by_polarisation": {"across c": 2.37, "along c": 2.71}, "birefringence_at_long_wavelengths": 0.079, "birefringence_at_589_nm": 0.346, "abbe_number": null, "onset_of_direct_absorption_at_1_per_μm_eV": 1.31, "onset_above_band_gap_eV": 0.21, "onset_of_direct_absorption_at_10_per_μm_eV": 2.77, "direct_absorption_at_589_nm_per_μm": 4.3, "efficiency_of_an_ideal_solar_cell_0.5_μm_thick_by_direct_absorption_percent": 25.2}, "ground_state": {"method": "r²SCAN", "program": "dft", "energy_above_hull_meV_per_atom": 11, "magnetic_order": "none"}, "notes_on_the_results": {"notes": ["Every transition is moved up by 0.77 eV, which makes the least direct gap 1.28 eV, as in HSE06. The band gap in HSE06 is 1.09 eV, and without phonons nothing is absorbed between the two.", "The transition across r²SCAN's least direct gap, at Γ, is weak: its Kane energy 2|p|²/m is 0.37 eV, as a mean over polarisations (0.55 across c and 0.00 along c). That is summed over the 2 transitions within about 0.03 eV of the lowest. The first transition at that point whose mean Kane energy is 1 eV or more lies 2.65 eV higher.", "Some polarisation reaches 1 per μm at 1.29 eV, and at 1.65 eV all of them do, a spread of 0.35 eV. By axis, it is first reached at 1.29 eV across c and 1.65 eV along c.", "Up to 8 eV, the mean ε₂, smoothed, has peaks of 4.7 at 4.0 eV and 4.3 at 4.9 eV.", "Light of 589 nm lies above the direct gap, so the index there is the real part of a complex one, which we haven't tested and which can change fast with the wavelength. The mean index rises by 0.0444 from 656 to 486 nm, for an Abbe number of 33.5, which doesn't count, since the crystal absorbs at or near those wavelengths.", "Sunlight (AM1.5G) offers 44.3 mA/cm² above the band gap of 1.09 eV, of which a film 500 nm thick on a mirror, with no reflection at its front, absorbs 34.4 by direct transitions. With only the radiative loss of a perfect absorber with that gap, a film's efficiency would be 25.2%. That is as uncertain as the absorption near the edge.", "The shift exceeds the gap that it corrects, so the strength of the absorption near the edge is uncertain."]}, "run_times": {"this_property": ["HSE06 single point with band energies (15 atoms, 81 k-points, bands at 2 k-points): 44 s on 16 vCPUs (AMD EPYC).", "r²SCAN single point with independent-particle optics, 2 runs (15 atoms, 160 k-points): 26 s (1 k-point for the optics, 21 empty bands) and 17 min (50 empty bands) on 4 vCPUs (AMD EPYC).", "Together these used 82 vCPU-minutes."]}}